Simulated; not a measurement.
{"formula": "Na3LiBr4", "space_group": "Cmmm", "property": "band gap", "method": {"name": "HSE06, without phonons or spin–orbit coupling, but for the values that name the coupling", "program": "dft"}, "notes": ["The change that spin–orbit coupling makes to the gap is from HSE06 made self-consistent with it."], "structure": {"cell": {"a": 8.208, "b": 11.585, "c": 4.092}, "sites": [["Na", "2a", 0, 0, 0], ["Na", "4f", 0.25, 0.25, 0.5], ["Li", "2b", 0.5, 0, 0], ["Br", "4h", 0.2621, 0, 0.5], ["Br", "4i", 0, 0.2567, 0]], "relaxed_in": "r²SCAN+rVV10", "starting_structure": "a calculated one from the Alexandria database"}, "values": {"band_gap_eV": 5.61, "gap_type": "direct", "valence_top_at": "Γ", "conduction_bottom_at": "Γ", "least_direct_gap_eV": 5.61, "band_gap_with_spin_orbit_eV": 5.42, "least_direct_gap_with_spin_orbit_eV": 5.42}, "ground_state": {"method": "r²SCAN+rVV10", "program": "dft", "energy_above_hull_meV_per_atom": 11, "band_gap_eV": 5.12, "magnetic_order": "none"}, "notes_on_the_results": {"on_the_method": {"known_error": "In our tests on ten ionic halides to which it gave 4 to 6 eV, HSE06 was 1.1 to 2.6 eV narrower than the measured band gap."}}, "run_times": {"this_property": ["HSE06 single point with band energies (8 atoms, 45 k-points, bands at 5 k-points): 9 s on 16 vCPUs (Intel Xeon).", "r²SCAN+SOC single point with band energies (8 atoms, 32 k-points, with a search for the band edges over many further k-points): 9 s on 16 vCPUs (Intel Xeon).", "HSE06+SOC single point (8 atoms, 45 k-points): 69 s on 16 vCPUs (Intel Xeon).", "r²SCAN single point, 2 runs (8 atoms): 6 s (54 k-points) and 11 s (224 k-points) on 4 vCPUs (Intel Xeon).", "r²SCAN single point with band energies, 2 runs (8 atoms, 54 k-points): 7 s (bands at 4 k-points) and 12 s (bands at 76 k-points) on 4 vCPUs (Intel Xeon).", "Together these used 26 vCPU-minutes."]}}